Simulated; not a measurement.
{"formula": "Sc3MgPt2", "space_group": "P4/mmm", "property": "plasma frequency and Fermi velocity", "method": {"name": "r²SCAN", "program": "The DFT code and BoltzTraP2 26.3.1", "known_error": "In our tests on 28 metals, its plasma frequencies missed the measured ones by 13% in the median and were mostly too high, most of all in the magnets Fe and FeSn, at 1.7 and 2.6 times the measured."}, "notes": ["BoltzTraP2 interpolated the bands from 1050 irreducible k-points. The sums over the Fermi surface are at 300 K, without spin–orbit coupling. The plasma frequency is Drude's, unscreened. All electrons are taken to have one mean free path λ, which isn't calculated. Correlations that make electrons heavier are left out."], "values": {"plasma_frequency_eV": 4.76, "rms_fermi_velocity_1e5_m_per_s": 5.35, "resistivity_times_mean_free_path_1e-16_ohm_m2": 12.4, "lowest_plasma_frequency_eV": 3.12, "highest_plasma_frequency_eV": 5.4, "resistivity_times_mean_free_path_along_best_axis_1e-16_ohm_m2": 9.86, "resistivity_times_mean_free_path_along_worst_axis_1e-16_ohm_m2": 25.2}, "structure": {"cell": {"a": 3.391, "c": 10.036}, "sites": [["Sc", "1a", 0, 0, 0], ["Sc", "2g", 0, 0, 0.3071], ["Mg", "1d", 0.5, 0.5, 0.5], ["Pt", "2h", 0.5, 0.5, 0.1595]], "relaxed_in": "r²SCAN", "starting_structure": "a calculated one from the Alexandria database"}, "ground_state": {"method": "r²SCAN", "program": "dft", "energy_above_hull_meV_per_atom": 90, "magnetic_order": "none"}, "notes_on_the_results": {"notes": ["The plasma frequency is 5.40 eV in the ab plane and 3.12 along c, with a root mean square of 4.76. On their own k-mesh, these sums have 0.58 states per eV and atom at the Fermi level.", "The resistivity times λ is 9.86 × 10⁻¹⁶ Ω m² in the ab plane and 25.2 along c, with a harmonic mean of 12.4.", "The remaining notes are on the crystal's structure and ground state.", "Another structure of this formula, one from Alexandria in space group Pmc2_1, lies 73 meV per atom below the crystal."]}, "run_times": {"this_property": ["r²SCAN single point with band energies, 2 runs (6 atoms, 384 k-points): 10 s (bands at 72 k-points) and 17 s (bands at 180 k-points) on 4 vCPUs (Intel Xeon).", "r²SCAN single point with band energies, 5 runs (6 atoms, 384 k-points): from 6 s (bands at 320 k-points) to 20 s (bands at 1,050 k-points) on 16 vCPUs (Intel Xeon), summing to 57 s.", "BoltzTraP2, band interpolation and Boltzmann transport, 4 runs (6 atoms, 6 bands): from 5 s (72 irreducible k-points) to 14 s (1,050 irreducible k-points) on 4 vCPUs (AMD EPYC), summing to 35 s.", "Together these used 19 vCPU-minutes."]}}